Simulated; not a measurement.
{"subject": "Segregation of Cl to the coincidence interface of Ir(111) with Si-terminated 3C-SiC(111)", "series": ["Guests at the coincidence interface of Ir(111) with Si-terminated 3C-SiC(111), in which the guest changes", "Cl at the interfaces of Ir (fcc), in which the other material or the faces that meet changes"], "method": "Plane-wave PAW r²SCAN, at a cutoff of 570 eV, with no spin–orbit coupling, zero-point energy or entropy. The periodic cell has 144 sites and one guest for every 0.77 nm² of the interface, 9.4 Å from its images. Its size is fixed, and its second interface, whose atoms are held, is 13.2 Å away across the Ir. The learned potential PET-MAD proposed forms at the interface from 49 starts. r²SCAN relaxed 5 of those forms, mostly the likeliest to be lowest. The perfect crystal, in a cell of 108 sites, was searched likewise. The starts had the guest both on sites and in holes, and an atom that it replaces goes to the perfect crystal. A guest beside a vacancy wasn't tried, and a large one may lie lower there. Nor was it tried on the sites of the SiC or inside that, where it may lie lower. Relaxations ran to 0.015 eV/Å, looser than the program's default, on 6 k-points with a Gaussian smearing of 0.25 eV. Each energy is a single point on 31 k-points, at a smearing of 0.15 eV, with a search for lower electronic states, extrapolated to no smearing. In those the program solves a few k-points and interpolates to the rest, which isn't its default, and the search's trials take a coarser mesh. The other cells' meshes are about as dense. The other methods are such single points on r²SCAN's lowest structures, scaled to their own volume of Ir: PBEsol (390 eV, lengths × 0.9959) and RPBE (390 eV, lengths × 1.011). Neighbours are an element's atoms up to 1.25 times as far as its nearest. A segregation energy is a form's energy less that of the guest's lowest form in the perfect crystal, so a negative one means that the interface binds it. Whether the guest would dissolve or precipitate isn't tested.", "known_errors": "In our tests on 6 cases at interfaces, twice the area moved the lowest segregation energy by 0.04 eV on average (8% of the mean size, and at most 0.11 eV), and the change in the work of separation by 0.07 eV on average (8% of the mean size, and at most 0.18 eV). Harder searches on other potentials found a form over 0.05 eV lower, in the bulk or at the interface, in none of 20 random cases, and on the faces in 4 of 20. None of those tests had a compound wire or SiO2. ", "lab_check": "Too few measurements could be compared to pass or fail our segregation energies at interfaces. Against the only one, a loosely measured enthalpy at Al's interface with Al₂O₃, r²SCAN bound the guest too weakly, by 57% of the measured size.", "clean_interface": {"method": "r²SCAN", "surface_cells_of_wire_and_partner": [4, 3], "angle_between_their_shortest_lattice_vectors_deg": 30.0, "wire_strain_percent": 0, "partner_principal_strains_percent": [1.9, 1.9], "wire_thickness_A": 13.2, "partner_thickness_A": 10.3, "wire_atoms_in_a_full_layer": 12, "wire_atoms_added_at_the_interface": 0, "wires_outer_layers": [{"atoms": 12, "spacing_from_the_partners_first_layer_A": 2.29}], "pairs_across_the_interface": {"Ir-C": {"shortest_A": 2.82}, "Ir-Si": {"shortest_A": 2.41, "within_3.02_A": {"pairs_per_nm2": 23.4, "mean_A": 2.69}}}, "work_of_separation_J_m2": 4.42, "work_of_parting_one_layer_within_the_wire_J_m2": 4.22, "found_by": "learned potentials' searches over translations and the number of the wire's atoms, with the lowest forms relaxed in r²SCAN. The orientation and termination were chosen, and the interface was kept sharp."}, "in_the_perfect_crystal": [{"form": "in place of Ir", "r²SCAN": {"site_without_the_guest": {"neighbours": "12 Ir at a mean 2.72 Å", "Voronoi_volume_A3": 14.2}, "guest_off_that_site_A": 0.6, "guest_to_neighbours_A": {"Ir": [2.34, 2.34, 2.34, 2.84, 2.84, 2.84, 2.84, 2.84, 2.84]}, "guest_Voronoi_volume_A3": 14.7, "largest_move_of_the_host_A": 0.09, "guest_Bader_charge_e": -0.31, "guest_Hirshfeld_moment_muB": 0.0}, "PBEsol": {"guest_Hirshfeld_moment_muB": 0.0}, "RPBE": {"guest_Hirshfeld_moment_muB": 0.0}}], "at_the_interface": [{"form": "in place of Ir, 0.6 Å from the plane", "such_places_per_nm2": 11.72, "r²SCAN": {"site_without_the_guest": {"neighbours": "1 Si at a mean 2.41 Å and 9 Ir at a mean 2.72 Å", "Voronoi_volume_A3": 14.8}, "guest_off_that_site_A": 0.78, "guest_to_neighbours_A": {"Si": [2.14], "Ir": [2.32, 2.4, 2.81], "C": [2.94, 3.09, 3.21]}, "guest_Voronoi_volume_A3": 16.2, "largest_move_of_the_host_A": 0.36, "guest_Bader_charge_e": -0.63, "guest_Hirshfeld_moment_muB": 0.0, "segregation_energy_eV": -2.02}, "PBEsol": {"guest_Hirshfeld_moment_muB": 0.0}, "RPBE": {"guest_Hirshfeld_moment_muB": 0.0}}, {"form": "in place of Ir, 1.1 Å from the plane (the roomiest site)", "such_places_per_nm2": 3.91, "r²SCAN": {"site_without_the_guest": {"neighbours": "9 Ir at a mean 2.71 Å, 1 C at a mean 2.82 Å and 3 Si at a mean 2.97 Å", "Voronoi_volume_A3": 14.8}, "guest_off_that_site_A": 0.63, "guest_to_neighbours_A": {"Ir": [2.3, 2.33, 2.48, 2.59], "Si": [2.82, 2.96, 3.35], "C": [2.89]}, "guest_Voronoi_volume_A3": 15.3, "largest_move_of_the_host_A": 0.14, "guest_Bader_charge_e": -0.36, "guest_Hirshfeld_moment_muB": 0.0, "segregation_energy_eV": -1.48}}, {"form": "in place of Ir, 3.4 Å from the plane", "such_places_per_nm2": 3.91, "r²SCAN": {"site_without_the_guest": {"neighbours": "12 Ir at a mean 2.72 Å", "Voronoi_volume_A3": 14.2}, "guest_off_that_site_A": 0.54, "guest_to_neighbours_A": {"Ir": [2.36, 2.37, 2.4, 2.78, 2.78, 2.82, 2.83, 2.88, 2.89]}, "guest_Voronoi_volume_A3": 14.7, "largest_move_of_the_host_A": 0.1, "guest_Bader_charge_e": -0.33, "guest_Hirshfeld_moment_muB": 0.0, "segregation_energy_eV": -0.3}}, {"form": "in place of Ir, 3.4 Å from the plane (the tightest site)", "such_places_per_nm2": 11.72, "r²SCAN": {"site_without_the_guest": {"neighbours": "12 Ir at a mean 2.71 Å", "Voronoi_volume_A3": 14.2}, "guest_off_that_site_A": 0.56, "guest_to_neighbours_A": {"Ir": [2.32, 2.36, 2.45, 2.67, 2.75, 2.88, 2.91]}, "guest_Voronoi_volume_A3": 14.8, "largest_move_of_the_host_A": 0.29, "guest_Bader_charge_e": -0.33, "guest_Hirshfeld_moment_muB": 0.0, "segregation_energy_eV": -0.17}}], "lowest_form": {"segregation_energy_eV": {"r²SCAN": -2.02, "PBEsol": -1.74, "RPBE": -1.84}, "agreement": "The methods agree on the sign. In r²SCAN, PBEsol and RPBE the interface binds the guest. They span 0.28 eV, or 14% of the largest."}, "cohesion": {"method": "The cell is parted between its two materials by 13 Å of vacuum, with a dipole correction, and relaxed. The change in the work of separation is the guest's energy on the faces less that in its lowest form at the interface (Rice and Wang's measure), so a positive one strengthens it and a negative one embrittles it. This is ideal brittle parting, with no plasticity, and it matters only as far as the guest gathers there. r²SCAN relaxed 3 of the potential's forms on the faces. The two materials stay joined at the cell's second interface.", "lab_check": "This sort missed its lab check, of the sign of a guest's effect on adhesion. With the guest in the lowest form that counted on either face, r²SCAN (in some cases r²SCAN+rVV10) had the right sign in 12 of 13 cases where it lowers a measured adhesion, and in 6 of 11 where it raises one (3 of 11 before we found values on oxides' faces unsound, and stopped counting them). With the guest kept on the wire's face those were 9 of 13 and 9 of 11. Most of the measurements are loose, and a bare face can be far more reactive than a real one.", "doubts": ["Some of these results are doubtful; see the notes after them."], "with_the_guest_on_the_face_of_the_wire": {"form": "added, 1.9 Å beyond the outermost plane of the face of Ir", "r²SCAN": {"guest_to_neighbours_A": {"Ir": [2.48, 2.49, 2.5]}, "largest_move_of_the_host_A": 0.06, "guest_Bader_charge_e": -0.37, "guest_Hirshfeld_moment_muB": 0.0, "change_in_work_function_eV": -0.23, "segregation_energy_eV": -6.3}, "PBEsol": {"guest_Hirshfeld_moment_muB": 0.0}, "RPBE": {"guest_Hirshfeld_moment_muB": 0.0}, "change_in_work_of_separation_eV_per_guest": {"r²SCAN": -4.28, "PBEsol": -4.29, "RPBE": -4.1}, "at_this_coverage": {"r²SCAN": {"J_m2": -0.89, "percent_of_the_clean_work": -20.2}}, "agreement": "The methods agree on the sign. In r²SCAN, PBEsol and RPBE it lowers the work of this parting, which isn't the easiest. They span 0.19 eV, or 4% of the largest."}, "with_the_guest_on_the_face_of_the_other_material": {"form": "added, 2.1 Å beyond the outermost plane of the face of SiC", "r²SCAN": {"guest_to_neighbours_A": {"Si": [2.07]}, "largest_move_of_the_host_A": 0.01, "guest_Bader_charge_e": -0.8, "guest_Hirshfeld_moment_muB": 0.08, "change_in_work_function_eV": 0.12, "segregation_energy_eV": -7.83}, "PBEsol": {"guest_Hirshfeld_moment_muB": 0.08}, "RPBE": {"guest_Hirshfeld_moment_muB": 0.07}, "change_in_work_of_separation_eV_per_guest": {"r²SCAN": -5.81, "PBEsol": -5.73, "RPBE": -5.76}, "at_this_coverage": {"r²SCAN": {"J_m2": -1.21, "percent_of_the_clean_work": -27.4}}, "agreement": "The methods agree on the sign. In r²SCAN, PBEsol and RPBE it lowers the work of separation of the interface. They span 0.08 eV, or 1% of the largest."}, "notes_on_the_results": {"doubts": ["In r²SCAN, PBEsol and RPBE, on the faces, the cell without the guest is magnetic, and the guest can change its moments.", "The clean Ir parts more easily within itself, so this isn't where the joint would break, and its own atoms may also gain by staying on the other face."]}}, "structure": {"about": "The lowest form at the interface, relaxed in r²SCAN, in Å, from the guest outwards. The interface is normal to z.", "cell": [[8.156, 4.709, 0.0], [-8.156, 4.709, 0.0], [0.0, 0.0, 23.485]], "atoms": "Cl 0.00 0.00 0.00; Si 0.00 -0.34 2.11; Ir 0.87 -2.05 -0.63; Ir 2.28 0.51 -0.52; Ir -1.93 -1.96 -0.54; C 0.91 1.23 2.51; Ir 0.82 2.84 -0.55; Ir -0.48 -1.16 -2.81; C -1.81 -0.35 2.48; Ir 0.87 1.22 -2.78; C 0.92 -1.95 2.38; Ir -3.21 0.47 -0.55; Si 0.06 2.80 1.75; Ir -1.87 2.81 -0.58; Si 2.69 1.15 1.77; Si -2.77 1.16 1.73; Ir -1.82 1.20 -2.73; Si -2.65 -1.93 1.75; Ir 2.22 -1.14 -2.76; Si 2.80 -1.93 1.77; Si -0.05 -3.56 1.77; C -1.82 2.79 2.29; Ir 3.55 -1.94 -0.52; Ir -0.47 -4.26 -0.52; Ir -3.19 -1.12 -2.74; C 3.62 -0.35 2.48; Ir -0.50 3.54 -2.75; Ir 0.88 -3.52 -2.80; Si 0.91 1.23 4.37; C -1.82 -3.49 2.48; Ir 3.60 1.21 -2.77; Si -1.83 -0.35 4.35; Si 0.91 -1.95 4.33; Ir -1.84 -3.51 -2.78; Ir -4.56 -1.93 -0.58; Ir 4.97 0.39 -0.52; Ir 0.89 -0.36 -4.98; C -0.92 1.22 4.93; C 1.81 -0.36 4.95; Ir -1.84 -0.36 -4.95; C -4.53 1.21 2.48; Ir -0.48 1.98 -4.97; C -0.91 -1.92 4.94; Si -1.82 2.78 4.27; C -4.53 -1.92 2.31; Ir -4.56 1.22 -2.77; Si 3.62 -0.36 4.33; Si 5.40 -0.28 1.76; Ir -0.49 -2.73 -4.99; Si -5.48 -0.29 1.76; Ir 4.95 -1.15 -2.76; Ir 2.24 2.00 -4.98; Si -1.82 -3.50 4.33; Ir -5.90 0.38 -0.52; C 1.82 2.80 4.94; Ir 2.24 -2.73 -4.98; Ir 3.60 -0.36 -4.94; C -3.64 -0.36 4.93; Ir -3.20 1.99 -4.97; C 1.81 -3.50 4.95; Si -4.53 1.21 4.33; Ir -3.19 -2.73 -4.98; Si -4.54 -1.92 4.27; Ir -5.91 -1.16 -2.77; Ir -4.54 -0.36 -4.98; C 4.52 1.22 4.93; C 4.53 -1.92 4.93; Si -0.92 1.22 6.82; Si 1.80 -0.36 6.83; Si -0.91 -1.93 6.83; Ir -0.47 0.43 -7.20; C 0.00 -0.36 7.43; Ir 0.88 -1.93 -7.17; Ir 2.24 0.42 -7.20; Si 1.81 2.79 6.83; C -7.25 -0.35 2.47; Ir -1.84 -1.94 -7.20; Si -3.64 -0.36 6.82; Ir 0.88 2.77 -7.20; Si 1.80 -3.50 6.83; Ir -3.20 0.42 -7.20; Ir -1.84 2.78 -7.17; C -0.01 2.77 7.43; C 2.70 1.22 7.43; C -2.74 1.22 7.43; Ir 6.32 -0.37 -4.98; C 2.71 -1.94 7.43; C -2.74 -1.94 7.43; C -0.02 -3.49 7.43; Si 4.52 1.22 6.82; Ir 3.61 -1.94 -7.19; Ir -0.48 -4.28 -7.19; Si 4.53 -1.93 6.82; Si -7.26 -0.36 4.33; Ir -4.56 -1.94 -7.16; Ir 4.96 0.42 -7.20; C 7.24 -0.37 4.93; Ir -7.27 -0.38 -4.96; C 5.44 -0.36 7.43; C -5.44 -0.36 7.44; Ir -5.91 0.42 -7.20; Si -0.03 -0.36 9.33; Ir -0.46 -1.15 -9.39; Ir 0.88 1.21 -9.45; Ir -1.84 1.22 -9.39; Ir 2.24 -1.16 -9.39; Si -0.01 2.79 9.33; Si 2.71 1.20 9.33; Si -2.73 1.20 9.33; Si 2.71 -1.92 9.33; Si -2.73 -1.92 9.33; Si 7.24 -0.36 6.82; Si -0.01 -3.51 9.33; Ir -3.20 -1.16 -9.39; C -1.83 -0.36 9.84; C 0.89 1.21 9.93; Ir -0.48 3.55 -9.39; Ir 0.88 -3.49 -9.39; Ir 3.60 1.22 -9.39; C 0.89 -1.93 9.96; Ir -1.83 -3.50 -9.45; C 3.61 -0.36 9.84; C -1.83 2.78 9.96; Ir -4.55 1.21 -9.45; Ir 4.97 -1.15 -9.39; C -1.83 -3.50 9.93; Si 5.41 -0.36 9.33; Si -5.47 -0.36 9.33; C -4.55 1.21 9.93; C -4.55 -1.93 9.96; Ir -5.90 -1.15 -9.39; Ir 0.88 -0.35 -11.60; Ir -1.83 -0.36 -11.55; Ir -0.45 2.00 -11.60; Ir -0.48 -2.73 -11.60; Ir 2.24 1.98 -11.60; Ir 3.61 -0.36 -11.55; Ir 2.27 -2.71 -11.60; Ir -3.19 1.98 -11.60; C -7.27 -0.36 9.84; Ir -3.17 -2.71 -11.60; Ir -4.56 -0.35 -11.60; Ir 6.31 -0.35 -11.60; Ir -7.27 -0.36 -11.55"}, "run_times": ["relaxations with the learned potential PET-MAD, which propose the guest's sites, 3 runs (108 to 144 atoms): 163 to 312 s each on 16 vCPUs (AMD EPYC).", "r²SCAN relaxation, 11 runs (108 to 145 atoms): 135 to 783 s each on 8 vCPUs (AMD EPYC, Intel Xeon).", "r²SCAN single point, with a search for lower electronic states, in the DFT code (108 atoms): 302 s on 16 vCPUs (AMD EPYC).", "r²SCAN single point, with a search for lower electronic states, in the DFT code (108 atoms): 48 s on one H100.", "PBEsol stresses of the perfect crystal, for its lattice, in the DFT code (1 atoms): 5 s on 16 vCPUs (AMD EPYC).", "PBEsol single point, with a search for lower electronic states, in the DFT code, 7 runs (108 to 145 atoms): 19 to 70 s each on one H200.", "RPBE stresses of the perfect crystal, for its lattice, in the DFT code (1 atoms): 5 s on 16 vCPUs (AMD EPYC).", "RPBE single point, with a search for lower electronic states, in the DFT code (108 atoms): 19 s on one H100.", "RPBE single point, with a search for lower electronic states, in the DFT code, 5 runs (108 to 145 atoms): 21 to 59 s each on one H200.", "r²SCAN single point, with a search for lower electronic states, in the DFT code, 8 runs (144 to 145 atoms): 43 to 117 s each on one H200.", "RPBE single point, with a search for lower electronic states, in the DFT code, 2 runs (144 to 145 atoms): 492 to 1,214 s each on 16 vCPUs (AMD EPYC, Intel Xeon).", "r²SCAN relaxation, 3 runs (144 to 145 atoms): 884 to 2,409 s each on 16 vCPUs (AMD EPYC, Intel Xeon).", "r²SCAN relaxation, 2 runs (144 to 145 atoms): 29 to 30 s each on one H200.", "r²SCAN single point, with a search for lower electronic states, in the DFT code (145 atoms): 1,437 s on 32 vCPUs (AMD EPYC).", "PBEsol single point, with a search for lower electronic states, in the DFT code (145 atoms): 1,144 s on 16 vCPUs (AMD EPYC)."]}